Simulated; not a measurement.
{"formula": "Zr4GeSb", "space_group": "P4/mcc", "property": "Bader charges", "method": {"name": "r²SCAN, with Bader's analysis of the density", "program": "our DFT code", "known_error": "In our tests on over 100 crystals, our DFT code's and VASP's mean charges of an element differed by 0.01 e in the median, and by about 0.3 e at most, in perchlorates, where our DFT code's match a calculation with all the electrons."}, "notes": ["A Bader charge is not an oxidation state: in a salt it's usually smaller, and in an alloy it also counts how the atoms share the space.", "Our own script averages the atoms' charges, and gives any maximum of the density on a bond between two like atoms of a non-metal or metalloid to those atoms.", "Electrons between the atoms, as in an electride, count as an atom's unless the density has a maximum there.", "The values leave out spin–orbit coupling."], "structure": {"cell": {"a": 6.736, "c": 5.657}, "sites": [["Zr", "8m", 0.1452, 0.3359, 0], ["Ge", "2a", 0, 0, 0.25], ["Sb", "2c", 0.5, 0.5, 0.25]], "relaxed_in": "r²SCAN", "starting_structure": "a calculated one from the Alexandria database"}, "values": {"mean_charges_e": {"Zr": 0.78, "Ge": -1.7, "Sb": -1.42}, "mean_basin_volumes_Å3": {"Zr": 19.5, "Ge": 23.1, "Sb": 27.1}}, "ground_state": {"method": "r²SCAN", "program": "our DFT code", "energy_above_hull_meV_per_atom": 86, "magnetic_order": "none"}, "run_times": {"this_property": ["Our DFT code, r²SCAN single point with Bader charges (12 atoms, 360 k-points): 52 s on 4 vCPUs (Intel Xeon)."]}}